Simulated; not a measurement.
{"formula": "Ga4SiO8", "space_group": "C2/m", "property": "effective masses", "method": {"name": "r²SCAN without spin–orbit coupling or phonons, as the bare bands' conductivity masses, averaged over each edge's carriers at 300 K", "program": "The DFT code and BoltzTraP2 26.3.1"}, "notes": ["A carrier's mass is the harmonic mean over directions.", "The distance to the next band is the least at one k-point, among the states within 0.1 eV of the edge.", "Coordinates of k are in the reciprocal axes of the conventional cell.", "The remaining notes are on the crystal's structure and ground state.", "The gap in r²SCAN is typically 20 to 30% too narrow, by our tests."], "caution": "Some of these results are doubtful; see the notes after them.", "values": {"electron_mass_mₑ": 0.33, "electron_masses_by_direction_mₑ": {"along b": 0.3, "at 17° from c": 0.31, "at 17° from the normal to the bc plane": 0.37}, "electron_density_of_states_mass_mₑ": 0.32, "effective_density_of_conduction_states_at_300_K_per_cm3": 4.6e+18, "conduction_bottom_at": "Γ", "distance_to_the_next_conduction_band_eV": 2.36, "hole_mass_mₑ": 5.7, "hole_masses_by_direction_mₑ": {"along b": 3.7, "at 9° from the normal to the ab plane": 4.6, "at 9° from a": 27}, "hole_density_of_states_mass_mₑ": 7.5, "effective_density_of_valence_states_at_300_K_per_cm3": 5.2e+20, "valence_top_at": "near k = (0.56, 0, −0.31)", "distance_to_the_next_valence_band_eV": 0.34}, "structure": {"cell": {"a": 12.292, "b": 2.942, "c": 9.312, "beta": 126.21}, "sites": [["Ga", "4i", 0.2434, 0, 0.6433], ["Ga", "4i", 0.461, 0, 0.2772], ["Si", "2a", 0, 0, 0], ["O", "4i", 0.1157, 0, 0.7032], ["O", "4i", 0.1522, 0, 0.2067], ["O", "4i", 0.3544, 0, 0.5367], ["O", "4i", 0.4447, 0, 0.068]], "relaxed_in": "r²SCAN", "starting_structure": "a calculated one from the Alexandria database"}, "ground_state": {"method": "r²SCAN", "program": "dft", "energy_above_hull_meV_per_atom": 65, "magnetic_order": "none"}, "notes_on_the_results": {"on_the_method": {"known_error": "We have no test on bands as narrow as its holes', whose masses depend strongly on the functional, and whose real carriers often hop as small polarons, while in our tests the electrons' masses of 12 semiconductors were 8% off HSE06's."}}, "run_times": {"this_property": ["r²SCAN single point with band energies, 5 runs (13 atoms, 81 k-points): from 6 s (bands at 125 k-points) to 11 s (bands at 320 k-points) on 16 vCPUs (AMD EPYC), summing to 39 s.", "r²SCAN single point with band energies (13 atoms, 81 k-points, bands at 1 k-point): 6 s on 4 vCPUs (AMD EPYC).", "BoltzTraP2, band interpolation and Boltzmann transport (13 atoms, 3 bands, 433 irreducible k-points): 12 s on 4 vCPUs (AMD EPYC).", "Together these used 12 vCPU-minutes."]}}